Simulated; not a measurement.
{"formula": "KTlRhF6", "space_group": "P312", "property": "electric field gradients and quadrupole couplings", "method": {"name": "r²SCAN", "program": "dft", "known_error": "In our tests on 74 crystals, none a known magnet or with a U, 83 quadrupole couplings lay typically 10% from the measured ones, but small ones can be far off, and in four salts with nearly degenerate d orbitals Fe's Mössbauer splittings were mostly 1.6 to 3 times too large."}, "notes": ["The gradients are for atoms at rest. Vzz is the tensor's principal value of largest size. A coupling is the size of eQVzz/h, for the isotope's tabulated quadrupole moment Q (Stone, IAEA, INDC(NDS)-0833, 2021).", "Spin–orbit coupling is left out, which can move the gradients at and beside Tl. In our tests it moved some heavy elements' by next to nothing, and Bi's in Bi₂Se₃ by over half.", "We haven't compared a gradient at Tl with measurement, so the known error doesn't cover it.", "The gradients are those of the magnetic state, whose order, uneven filling of the orbitals or slight distortion can give a site a gradient or an asymmetry that the structure's symmetry forbids. Where it makes a site's atoms differ, the largest is given. An NQR line leaves out the hyperfine field of that order, which would split it.", "The remaining notes are on the crystal's structure and ground state.", "The magnetic orders were compared without spin–orbit coupling, which is strong on Rh, and can change which is lowest.", "r²SCAN can choose the wrong magnetic order, or give one to a crystal that really has none."], "caution": "The crystal's structure or ground state is in some doubt; see the notes after the results.", "structure": {"cell": {"a": 6.151, "c": 5.02}, "sites": [["K", "1a", 0, 0, 0], ["Tl", "1d", "1/3", "2/3", 0.5], ["Rh", "1f", "2/3", "1/3", 0.5], ["F", "6l", 0.4024, 0.0729, 0.7152]], "relaxed_in": "r²SCAN", "starting_structure": "a calculated one from the Alexandria database"}, "values": {"sites": {"K": {"Vzz_1e21_V_per_m2": 0.55, "asymmetry": 0.0, "Vzz_axis": "along c", "isotope": "39K", "quadrupole_coupling_size_MHz": 0.805, "highest_NQR_line_MHz": 0.402}, "Tl": {"Vzz_1e21_V_per_m2": 14.5, "asymmetry": 0.0}, "Rh": {"Vzz_1e21_V_per_m2": -0.68, "asymmetry": 0.0}, "F": {"Vzz_1e21_V_per_m2": 14.2, "asymmetry": 0.46}}}, "ground_state": {"method": "r²SCAN", "program": "dft", "energy_above_hull_meV_per_atom": 66, "magnetic_order": "antiferromagnetic"}, "notes_on_the_results": {"notes": ["The remaining notes are on the crystal's structure and ground state.", "Without a U, the gap in r²SCAN of a compound with moments on an open d shell can be several times too narrow."]}, "run_times": {"this_property": ["r²SCAN single point with electric field gradients (18 atoms, 144 k-points, spin-polarised): 40 s on 16 vCPUs (Intel Xeon)."]}}